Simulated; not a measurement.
{"formula": "Er2Ti2O7", "space_group": "Fd-3m", "property": "lattice thermal conductivity", "of": {"temperature_K": 300}, "method": {"name": "the phonons' Boltzmann equation with three-phonon, four-phonon and isotope scattering, and wave-like tunnelling between branches, on forces from r²SCAN", "program": "Our DFT code, phono3py 4.13 and FourPhonon 1.3, with our own scripts for the force constants", "known_error": "In our tests near 300 K, some in PBEsol, crystals that were too anharmonic for this method or had imaginary modes came out at 0.3 to 4 times the measured value."}, "notes": ["The crystal is taken as perfectly ordered, and any mixing of its elements on one kind of site, as in a solid solution, would usually lower the conductivity, and greatly if their masses differ widely.", "Wavevectors q are in the reciprocal axes of the conventional cell.", "Our tests of these vibrations against measurement had no crystal with a partly filled 4f shell in the core.", "The remaining notes are on the crystal's structure and ground state.", "Er is calculated as trivalent, with its 4f electrons held in the core, so their moment and levels are left out. Its PAW file is pslibrary's, regenerated with an added f projector that was set by agreement with VASP.", "The gap in r²SCAN is usually too narrow, but the 4f levels that are left out, above all Pr's and Tb's, can really lie inside a wide gap, and make the real one narrower still."], "caution": "Some of these results are doubtful; see the notes after them.", "structure": {"origin_choice": 2, "cell": {"a": 10.027}, "sites": [["Er", "16c", 0, 0, 0], ["Ti", "16d", 0.5, 0.5, 0.5], ["O", "8a", 0.125, 0.125, 0.125], ["O", "48f", 0.4185, 0.125, 0.125]], "relaxed_in": "r²SCAN", "starting_structure": "a calculated one from the Materials Project"}, "values": {"conductivity_W_per_m_K": null}, "ground_state": {"method": "r²SCAN", "program": "our DFT code", "energy_above_hull_meV_per_atom": 0, "magnetic_order_without_4f_moments": "none"}, "notes_on_the_results": {"notes": ["The conductivity isn't settled, since at 300 K the calculated widths of its phonons are on average 24.9% of their frequencies, counting none as over 100%, and we trust this perturbation theory only up to 8%. Without four-phonon scattering, whose calculated rates are unsure once they are so high, the mean width would be 15.0%. The fitted force constants give no imaginary phonon.", "The solution itself came to 1.69 W/(m K), as a mean over directions. That and the figures below may be far off, and count as no values. In our tests, crystals that were too anharmonic mostly came out at 0.4 to 0.9 times their measured conductivities, but CuI at 4 times. The force constants were fitted to the forces in 32 randomly displaced supercells, with Born charges found by perturbation theory in our DFT code with r²SCAN.", "The heat capacity is 2.81 MJ/(m³ K). In displacements as large as classical thermal motion's, the cubic forces are 13% of the harmonic ones. The strongest bonds set that figure, which says little of a loosely held atom. Over all the modes, most of which carry little heat, the phonons' widths are on average 24.9% of their frequencies, and would be 15.0% without four-phonon scattering. Four-phonon collisions make 27% of the scattering of those that carry the heat.", "Half of the heat is carried by phonons below 166 cm⁻¹, and nine tenths below 451, in a spectrum that reaches 819. Half is carried by free paths of over 0.47 nm, in modes that hold 5.7% of the heat capacity. Half is carried by phonons that are faster than 2.8 km/s, and half by those that live longer than 0.15 ps. These medians follow whichever modes still carry the heat, so more scattering can raise them.", "By frequency, 15% of the heat is carried below 100 cm⁻¹, and from there, in steps of 50 cm⁻¹, the shares are 33, 13, 7, 4, 6, 6, 6 and 5%, with 5% above 500. By branch, counted from the lowest at each wavevector, the first 6 carry 1, 2, 2, 4, 2 and 3%, and the other 60 together 87%.", "These are the 8 modes with the largest shares of the heat on this mesh of 343 wavevectors, each with its number of equivalent wavevectors, its frequency, speed and lifetime, and their joint share: branch 12 at q = (3/7, 3/7, 1/7), ×24, 121 cm⁻¹, 6.9 km/s, 0.20 ps, 3.1%; branch 13 at q = (4/7, 2/7, 2/7), ×24, 124 cm⁻¹, 5.6 km/s, 0.22 ps, 2.1%; branch 13 at q = (4/7, 4/7, 2/7), ×24, 126 cm⁻¹, 5.9 km/s, 0.19 ps, 2.1%; branch 13 at q = (3/7, 1/7, 1/7), ×24, 119 cm⁻¹, 5.9 km/s, 0.18 ps, 2.0%; branch 12 at q = (4/7, 4/7, 2/7), ×24, 121 cm⁻¹, 7.0 km/s, 0.12 ps, 1.9%; branch 14 at q = (3/7, 1/7, 1/7), ×24, 122 cm⁻¹, 4.5 km/s, 0.22 ps, 1.6%; branch 6 at q = (1/7, 1/7, 1/7), ×8, 51 cm⁻¹, 4.9 km/s, 0.36 ps, 1.5%; branch 12 at q = (5/7, 1/7, 1/7), ×24, 123 cm⁻¹, 4.6 km/s, 0.21 ps, 1.5%. The modes nearest Γ also stand for the longer waves that the mesh misses, so their shares, and those of the lowest frequencies, depend on the mesh. The four-phonon rates are sampled at random, so the lifetime and share of a mode that is scattered mostly that way can be far off.", "It would be 13% higher without four-phonon scattering, the same with one isotope of each element, and the same by relaxation times, which treat every collision as resisting the flow. Tunnelling between modes gives 77% of it, or 1.3 W/(m K), which is left out of the shares of the heat above. In grains of 100 nm, whose walls scatter every phonon, it is 1.69 W/(m K), or 100% as much. That includes 1.3 W/(m K) of tunnelling, which was calculated again with the walls' scattering added to the modes' widths. Of the heat in those grains, tunnelling aside, half is carried below 167 cm⁻¹ and nine tenths below 452, and the lowest three branches carry 4%. Tunnelling isn't calculated again for the mean values without four-phonon scattering and with one isotope of each element, but is held at 1.3 W/(m K).", "By the fitted force constants, the lowest optical mode at Γ is 22 cm⁻¹, with 97% of its kinetic energy on Er; and the lowest mode of the waves that double the cell, at L, is 25 cm⁻¹, moving the atoms mostly across the wavevector, with 100% of its kinetic energy on Er. Under 40 cm⁻¹ the fit can be off by tens of cm⁻¹, and can hide a weak instability. A mode can be low because its atoms are heavy, so these shares needn't show which atom is held most loosely.", "At 300 K its phonons are strongly damped. Heat then also shifts their frequencies, which is left out, and can change the value by a third or more. The 4f levels of Er, which scatter phonons and hold heat in a real crystal, are left out.", "A separate calculation of its harmonic spectrum, by frozen waves, found no imaginary mode at its own wavevectors.", "The remaining notes are on the crystal's structure and ground state.", "Learned potentials relaxed some other structures of this formula and put them higher, and DFT didn't calculate them, so one may still be lower."]}, "run_times": {"this_property": ["Drawing of randomly displaced supercells: 2 s on 4 vCPUs (AMD EPYC).", "Our DFT code, r²SCAN single point, 24 runs: from 9 s (110 atoms, 2 k-points) to 33 s (110 atoms, 2×2×2 k-mesh) on 16 vCPUs (AMD EPYC), summing to 6.1 min.", "Our DFT code, r²SCAN single point, 12 runs: from 20 s (66 atoms, 4 k-points) to 24 s (88 atoms, 2 k-points) on 4 vCPUs (AMD EPYC), summing to 4.5 min.", "Our DFT code, r²SCAN DFPT permittivity and Born charges with their ground state (22 atoms, 4×4×4 k-mesh, 6×6×6 k-mesh for the field's response in a reduced basis): 2.3 min on 16 vCPUs (AMD EPYC).", "phono3py and FourPhonon, phonon Boltzmann transport with three-phonon scattering and randomly sampled four-phonon processes, after a fit of force constants to given forces (22 atoms, 343 three-phonon q-points): 2.0 min on 16 vCPUs (AMD EPYC).", "Together these used 3.1 vCPU-hours."]}}